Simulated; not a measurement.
{"formula": "MgMn3Pt12", "space_group": "P4/mmm", "property": "orbital make-up of the electronic states", "method": {"name": "r²SCAN, with Löwdin's projections of the states", "program": "our DFT code", "known_error": "In our tests on 61 crystals, our DFT code and VASP agreed within 0.05 eV on a centre and 1 point on a share nine times in ten, but another choice of orbitals often changes a share by 10 to 60% of itself, and typically moves a centre by 0.1 eV, or by 0.3 for an early metal's d and 0.7 for a metal's p."}, "notes": ["Our DFT code projects the states on free atoms' orbitals, made orthogonal by Löwdin's method, and our own script averages over energy, so counts and shares are approximate.", "A shell's centre is the mean energy of the middle 80% of its filled states, over all its element's atoms, and its marks are the means around their 10% and 90% points. Its count includes its share of the bonds, so a formally empty shell has one too.", "Energies are from the Fermi level, and states are counted down to −12 eV. A shell may have gaps between its marks, so its centre is a mean and needn't be a level. Weight in a distant band can pull a mark far out, and the centre too.", "Densities of states are of both spins, and are converged to about 5%, except beside narrow peaks and in dips. Those at the Fermi level are averaged over about 0.1 eV, so beside a steep edge they take in its tail.", "The rest of the states lies in shells that aren't named, such as most elements' outer s, or in no orbital, as between the atoms. Most metals' empty p shells aren't projected on, so their neighbours' counts and shares take in part of that weight.", "These states are calculated without spin–orbit coupling, which would split Pt 5d.", "The remaining notes are on the crystal's structure and ground state.", "r²SCAN can give a metal moments that are too large, or that the real one lacks, and can choose the wrong order."], "values": {"filled_shells": {"Mn 3d": {"electrons_per_atom": 5.5, "centre_eV": -2.85, "lower_mark_eV": -5.2, "upper_mark_eV": -0.9}, "Pt 5d": {"electrons_per_atom": 9.0, "centre_eV": -3.44, "lower_mark_eV": -5.9, "upper_mark_eV": -1.0}}, "states_at_the_fermi_level_per_eV_per_atom": 0.75, "mean_states_per_eV_per_atom_in_ranges_from_the_fermi_level": {"−1.5 to 0 eV": 1.01, "−0.3 to 0 eV": 0.69, "0 to 0.3 eV": 0.71, "0 to 1.5 eV": 0.34}, "shares_at_the_fermi_level_percent": {"Pt 5d": 81, "Mn 3d": 6, "the rest": 14}, "states_at_the_fermi_level_per_eV_per_atom_of_its_element": {"Mn 3d": 0.22, "Pt 5d": 0.81}}, "structure": {"cell": {"a": 3.911, "c": 15.679}, "sites": [["Mg", "1a", 0, 0, 0], ["Mn", "1b", 0, 0, 0.5], ["Mn", "2g", 0, 0, 0.2505], ["Pt", "1c", 0.5, 0.5, 0], ["Pt", "1d", 0.5, 0.5, 0.5], ["Pt", "2h", 0.5, 0.5, 0.2505], ["Pt", "4i", 0, 0.5, 0.1263], ["Pt", "4i", 0, 0.5, 0.3754]], "relaxed_in": "r²SCAN", "starting_structure": "a calculated one from the Alexandria database"}, "ground_state": {"method": "r²SCAN", "program": "our DFT code", "energy_above_hull_meV_per_atom": 0, "magnetic_order": "ferromagnetic"}, "notes_on_the_results": {"notes": ["Within 1.5 eV of the Fermi level the density of states, per eV and atom and averaged over about 0.1 eV, is highest (1.36) at −0.85 eV. Within 1.5 eV of the Fermi level it is lowest (0.11) at +1.25 eV."]}, "run_times": {"this_property": ["Our DFT code, r²SCAN single point with density of states (16 atoms, 243 k-points, 1,445-point k-mesh for the density of states, spin-polarised): 52 s on 16 vCPUs (AMD EPYC)."]}}